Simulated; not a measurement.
{"formula": "NiPS3", "space_group": "R-3", "property": "refractive index and optical absorption", "method": {"name": "r²SCAN+rVV10 by independent particles, moved to HSE06's gap, without excitons, local fields, phonons or spin–orbit coupling", "program": "dft", "known_error": "We have no test on magnets, and in our tests on 54 other crystals with direct gaps over 1.2 eV, it missed the refractive index measured below the gap by 3% on average."}, "notes": ["In a magnet one shift for all transitions is crude, and those within an ion's own shell, which colour many such crystals, are missing. Its magnetic order, with its orbitals, has less symmetry than the given structure, and so adds to any difference between polarisations. Domains, or warmth, would average that part out. Local fields would lower the index and the absorption most for light polarised perpendicular to its layers. In our tests on four layered semiconductors, that index less the one within the layers was 0.2 to 0.6 too high, so a large birefringence may be half the real one, and a small one many times too small or of the wrong sign.", "HSE06 can open a false gap in a magnetic chalcogenide, pnictide or intermetallic compound of V, Cr, Fe, Co or Ni that is really a metal, or make a real gap far too wide: in one of our tests three times the measured one.", "The onsets share the error of HSE06's gap. In our tests on 44 magnetic insulators of 3d metals, HSE06 missed the measured gap, mostly an edge of absorption, by 0.7 eV on average, and was usually too wide.", "The remaining notes are on the crystal's structure and ground state.", "Without a U, the gap in r²SCAN+rVV10 of a compound with moments on an open d shell can be several times too narrow.", "r²SCAN+rVV10 can choose the wrong magnetic order, or give one to a crystal that really has none."], "caution": "Some of these results are doubtful; see the notes after them.", "values": {"refractive_index_at_long_wavelengths": 2.64, "electronic_permittivity": 6.99, "refractive_index_at_589_nm": 2.86, "refractive_index_at_589_nm_by_polarisation": {"across c": 3.05, "along c": 2.42}, "birefringence_at_long_wavelengths": 0.49, "birefringence_at_589_nm": 0.643, "abbe_number": 8.2, "onset_of_direct_absorption_at_1_per_μm_eV": 3.06, "onset_above_band_gap_eV": 0.13, "onset_of_direct_absorption_at_10_per_μm_eV": 3.11, "direct_absorption_at_589_nm_per_μm": 0, "efficiency_of_an_ideal_solar_cell_0.5_μm_thick_by_direct_absorption_percent": 3.7}, "structure": {"cell": {"a": 5.807, "c": 19.025}, "sites": [["Ni", "6c", 0, 0, 0.1666], ["P", "6c", 0, 0, 0.4431], ["S", "18f", 0.0001, 0.3424, 0.4198]], "relaxed_in": "r²SCAN+rVV10", "starting_structure": "a calculated one from the Open Quantum Materials Database"}, "ground_state": {"method": "r²SCAN+rVV10", "program": "dft", "energy_above_hull_meV_per_atom": 0, "magnetic_order": "antiferromagnetic"}, "notes_on_the_results": {"notes": ["Every transition is moved up by 1.40 eV, which makes the least direct gap 3.05 eV, as in HSE06. The band gap in HSE06 is 2.93 eV, and without phonons nothing is absorbed between the two.", "The transition across r²SCAN+rVV10's least direct gap is weak: its Kane energy 2|p|²/m is 0.06 eV, as a mean over polarisations (0.08 across c and 0.00 along c). The first transition at that point whose mean Kane energy is 1 eV or more lies 2.07 eV higher. But absorption is strong just above that gap, so the transition across the least direct gap doesn't describe the edge.", "The polarisations' onsets lie close together: their spread, from where one reaches 1 per μm to where all do, is 0.06 eV.", "Up to 10 eV, the mean ε₂, smoothed by 0.1 eV, has peaks of 11 at 3.4 eV and 9.2 at 7.9 eV.", "Sunlight (AM1.5G) offers 2.3 mA/cm² above the band gap of 2.93 eV, of which a film 500 nm thick on a mirror, with no reflection at its front, absorbs 1.6 by direct transitions. With only the radiative loss of a perfect absorber with that gap, a film's efficiency would be 3.7%.", "The order of its spins splits polarisations that the given structure makes alike, so the spread of the onsets is unsure, and the birefringence may owe something to that order."]}, "run_times": {"this_property": ["HSE06 single point with band energies (20 atoms, 18 k-points, bands at 10 k-points, spin-polarised): 70 s on 16 vCPUs (AMD EPYC).", "r²SCAN+rVV10 single point with independent-particle optics (20 atoms, 120 k-points, 175 bands, k·p interpolation between the k-points, spin-polarised): 1.8 min on 16 vCPUs (AMD EPYC).", "r²SCAN+rVV10 single point with independent-particle optics (20 atoms, 120 k-points, 1 k-point for the optics, 52 empty bands, spin-polarised): 58 s on 16 vCPUs (AMD EPYC).", "Together these used 63 vCPU-minutes."]}}